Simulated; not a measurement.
{"formula": "Er2Zn(SO4)2(TeO3)2", "space_group": "P-1", "property": "relaxed structure and formation energy", "method": {"name": "r²SCAN", "program": "our DFT code", "known_error": "On compounds of trivalent lanthanides with 4f in the core in our tests, it missed measured volumes by 1.5% and five formation enthalpies by 0.1 eV per atom on average. Its competing phases and elements may have used any of our builds. Put on one zero, their energies agreed within 0.13 meV per atom in nine of ten, but about one magnetic run in fifty ended in another state."}, "notes": ["A learned potential took the relaxation's first steps, and DFT finished it. No distortion of lower symmetry was looked for, except any that an order of spins or orbitals brings, so the crystal may be unstable against one.", "The values with spin–orbit coupling rest on a further run, with no atom moved. All the others leave it out.", "The hull is built from a list of measured and predicted phases of these elements, in the same method. Most of those were relaxed by a learned potential and then loosely by DFT, which in a few left the potential's cell as it was.", "A label such as O1 counts that element's sites, in the structure's order.", "Our list of phases has no other structure of this formula, so none was compared.", "Er is calculated as trivalent, with its 4f electrons held in the core, so their moment and levels are left out. Its PAW file is pslibrary's, regenerated with an added f projector that was set by agreement with VASP.", "Holding 4f in the core leaves false steps in formation energy from one lanthanide to the next. In our tests against measurement, and relative to La₂O₃, the sesquioxides in plain r²SCAN are bound too weakly by 0.4 eV for each Pr, 0.25 for Nd and 0.1 for Sm, and too strongly by up to 0.1 for Tb to Er and 0.2 for Tm. Gd's and Lu's, with 4f in the valence, are 0.15 and 0.2 too weak on that scale. The steps are smaller in alloys. The energy above the hull mostly cancels these steps. A frozen 4f shell overstates the lanthanides' contraction. In our r²SCAN tests against measured cells, insulators' volumes were typically 2% too large with Pr or Nd and 1 to 2% too small with Dy to Tm, against 0.5% too large with Y, La or Lu.", "The gap in r²SCAN is usually too narrow, but the 4f levels that are left out, above all Pr's and Tb's, can really lie inside a wide gap, and make the real one narrower still.", "Its values with spin–orbit coupling are our DFT code's without it, plus the changes that VASP finds in r²SCAN, since our DFT code can't add it with our PAW files that hold 4f electrons in the core."], "values": {"formation_energy_eV_per_atom": -2.091, "energy_above_hull_meV_per_atom": 0, "band_gap_eV": 4.59, "gap_is_direct": false, "least_direct_gap_eV": 4.82, "density_g_per_cm3": 5.59, "volume_Å3_per_atom": 13.35, "magnetic_order_without_4f_moments": "none", "formation_energy_with_spin_orbit_eV_per_atom": -2.083, "band_gap_with_spin_orbit_eV": 4.55, "least_direct_gap_with_spin_orbit_eV": 4.78, "dimensions_of_bonding": 3, "is_polar": false, "nearest_neighbours_Å": {"S–O": 1.47, "Te–O": 1.88, "Zn–O": 2.02, "Er–O": 2.22}, "neighbours": {"Er": "8 O at 2.22 to 2.51 Å", "Zn": "6 O (2 at 2.02, 2 at 2.11 and 2 at 2.13 Å) [ZnO₆ octahedron, angles 83 to 97°]", "Te": "3 O (2 at 1.88 and 1 at 1.90 Å) [TeO₃ trigonal pyramid]", "S": "4 O (2 at 1.47, 1 at 1.48 and 1 at 1.50 Å)", "O1 and O7": "1 S at 1.47 to 1.48 Å and 1 Er at 2.29 to 2.41 Å", "O2": "1 S at 1.47 Å and 1 Zn at 2.11 Å (S–O–Zn 133°)", "O3": "1 S at 1.50 Å and 2 Er at 2.39 and 2.51 Å", "O4": "1 Te at 1.88 Å and 2 Er at 2.29 and 2.30 Å", "O5 and O6": "1 Te at 1.88 to 1.90 Å, 1 Zn at 2.02 to 2.13 Å and 1 Er at 2.22 to 2.45 Å"}, "shortest_distances_of_other_pairs_Å": {"Er–Zn": 3.41, "Er–Er": 3.77}, "lowest_mixture_of_other_formulas": [{"formula": "Er4(Te4O10)(SO4)4", "space_group": "P-1", "share_of_atoms": 0.905, "formation_energy_eV_per_atom": -2.121}, {"formula": "ZnO", "space_group": "P6_3mc", "share_of_atoms": 0.095, "formation_energy_eV_per_atom": -1.636, "structure_is_from": "the Materials Project"}], "energy_above_that_mixture_meV_per_atom": -16}, "structure": {"cell": {"a": 5.221, "b": 7.757, "c": 8.036, "alpha": 64.29, "beta": 73.23, "gamma": 85.42}, "sites": [["Er", "2i", 0.0774, 0.2521, 0.5178], ["Zn", "1a", 0, 0, 0], ["Te", "2i", 0.4848, 0.7249, 0.1632], ["S", "2i", 0.2411, 0.7542, 0.7475], ["O", "2i", 0.1079, 0.5919, 0.7502], ["O", "2i", 0.1349, 0.7699, 0.9304], ["O", "2i", 0.1788, 0.926, 0.5857], ["O", "2i", 0.2466, 0.559, 0.3967], ["O", "2i", 0.2486, 0.923, 0.1696], ["O", "2i", 0.2778, 0.1949, 0.7448], ["O", "2i", 0.4678, 0.2677, 0.2882]], "relaxed_in": "r²SCAN", "before_relaxation": {"source": "a calculated one from the Materials Project", "space_group": "P-1", "cell": {"a": 5.275, "b": 7.893, "c": 8.17, "alpha": 64.14, "beta": 73.4, "gamma": 85.4}, "sites": [["Er", "2i", 0.0843, 0.2538, 0.5159], ["Zn", "1a", 0, 0, 0], ["Te", "2i", 0.4815, 0.7257, 0.1649], ["S", "2i", 0.2375, 0.7551, 0.7472], ["O", "2i", 0.1025, 0.595, 0.7499], ["O", "2i", 0.134, 0.7706, 0.9284], ["O", "2i", 0.1765, 0.9267, 0.5868], ["O", "2i", 0.243, 0.5606, 0.3975], ["O", "2i", 0.245, 0.9223, 0.1699], ["O", "2i", 0.2765, 0.1955, 0.7453], ["O", "2i", 0.4725, 0.2695, 0.2878]]}}, "notes_on_the_results": {"notes": ["Through its 8 O, Er shares edges with 2 Er, 1 Zn, 1 Te and 1 S, and corners with 2 Te and 2 S. Through its 6 O, Zn shares edges with 2 Er, and corners with 4 Te and 2 S. Through its 3 O, Te shares an edge with 1 Er, and corners with 2 Er and 2 Zn. Through its 4 O, S shares an edge with 1 Er, and corners with 2 Er and 1 Zn.", "The formation energy is relative to hcp Er (taken without spin, though weak 5d moments would lower that metal by about 20 meV per atom in r²SCAN with 4f frozen), hcp Zn, trigonal Te, orthorhombic S₈ and O₂ molecules.", "The relaxed crystal is itself among the listed phases, one from the Materials Project, and the Materials Project or the COD lists a sample in its space group.", "No moments survive from a start with parallel spins.", "The band gap is indirect, from the zone-boundary point k = (0, 0, 0.5) to the zone-boundary point k = (0.5, −0.5, 0). The least direct gap lies at a point near k = (0.33, 0.2, 0.53). Here k is in the reciprocal axes of the conventional cell.", "In VASP's r²SCAN, the gap with spin–orbit coupling is 4.54 eV, against 4.58 eV without it."]}, "run_times": {"relaxation_and_ground_state": ["The learned potential PET-OMat, first guess at the structure, which DFT may not use (21 atoms): 11 s on 4 vCPUs (AMD EPYC).", "Our DFT code, r²SCAN single point, 2 runs (21 atoms): 11 s (45 k-points, spin-polarised) and 13 s (175 k-points) on 16 vCPUs (AMD EPYC).", "Our DFT code, r²SCAN relaxation (21 atoms, 45 k-points, 7 steps): 12 s on 16 vCPUs (AMD EPYC).", "Our DFT code, r²SCAN single point with band energies, 2 runs (21 atoms, 45 k-points): 11 s (bands at 44 k-points) and 22 s (bands at 150 k-points) on 16 vCPUs (AMD EPYC)."]}}